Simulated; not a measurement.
{"formula": "SnHPO4", "space_group": "P2_1/c", "property": "point defect", "of": {"defect": "Cl on O's site", "site": ["O", "4e", 0.4878, 0.0805, 0.7699]}, "method": {"name": "HSE06 supercell at one k-point, with the atoms held where r²SCAN+rVV10 left them after a search in PBEsol, and corrected for its size", "program": "VASP 6.6.1, with our DFT code for the band gap and the permittivities, and pydefect 0.10.1 for the correction"}, "notes": ["Charges from +3 to −1 were calculated, in a supercell of 112 atoms whose images lie 10.1 Å apart. There, at one mean-value k-point, away from Γ, VASP relaxed 18 defect structures with PBEsol, and then, with r²SCAN+rVV10, the best at each charge that the defect held. A relaxation stops, often at its first step in the second functional, once it is predicted to gain under 4 meV more in the first or 8 meV in the second, and that gain is counted. One that runs out of steps may have up to 50 meV left. The size correction (after Kumagai and Oba) uses a static permittivity of 10 to 44 by axis. Of three sites it is on the one that is lowest at a charge of +1, by 0.18 and 0.32 eV in PBEsol. Its other charges were started only there, and on another site its levels may differ. Of the four sites that O has, only three were calculated.", "Only the nearest neighbours are listed, so longer bonds may be left out.", "The remaining notes are on the crystal's structure and ground state.", "The gap in r²SCAN+rVV10 is typically 20 to 30% too narrow, by our tests."], "caution": "Some of these results are doubtful; see the notes after them.", "values": {"host_band_gap_eV": 4.45, "stable_charges": [1, -1], "transition_levels": [{"charges": "+1/-1", "above_valence_band_eV": 2.49, "below_conduction_band_eV": 1.96}]}, "structure": {"cell": {"a": 4.595, "b": 13.431, "c": 5.753, "beta": 98.37}, "sites": [["Sn", "4e", 0.0609, 0.1552, 0.119], ["H", "4e", 0.4118, 0.0131, 0.7093], ["P", "4e", 0.4184, 0.6506, 0.9251], ["O", "4e", 0.186, 0.7183, 0.7864], ["O", "4e", 0.3127, 0.2135, 0.4658], ["O", "4e", 0.3039, 0.59, 0.1151], ["O", "4e", 0.4878, 0.0805, 0.7699]], "relaxed_in": "r²SCAN+rVV10", "starting_structure": "a measured one from the Crystallography Open Database"}, "ground_state": {"method": "r²SCAN+rVV10", "program": "our DFT code", "energy_above_hull_meV_per_atom": 0, "magnetic_order": "none"}, "notes_on_the_results": {"notes": ["VASP then ran HSE06 on three of the defect's structures and on the perfect cell, with the atoms held. Those are the states that were stable in r²SCAN or might become so, and the hybrid hasn't tested any other charge. The valence-band top is the perfect cell's highest level, moved by r²SCAN's step from its k-point to the true top, and the gap of 4.5 eV is HSE06's by our DFT code. These values leave out spin–orbit coupling, which narrows the ground state's gap by 0.03 eV.", "As the Fermi level rises through the gap, the defect's charge goes from +1 to −1. (+1/−1) lies 2.49 eV above the valence-band top and 1.96 eV below the conduction-band bottom. It takes more than one electron at once (negative U), and there the charge 0 lies 0.88 eV higher.", "Counting from the valence-band top, the study from r²SCAN+rVV10's energies, in the same gap, has (+1/−1) at 2.40 eV.", "At a charge of +1, it has 1 H at 1.88 Å and 1 P at 2.08 Å, where O had 1 H at 1.01 Å and 1 P at 1.57 Å, and lies 0.4 Å off the site, and one H atom has moved 0.8 Å away from the defect's site. At a charge of −1, it has 2 H at 2.11 to 2.44 Å, where O had 1 H at 1.01 Å, and lies 1.2 Å off the site, and one H atom has moved 1.1 Å off its site.", "HSE06 often makes so wide a gap too narrow, by a few tenths of an eV or, in the widest, by over 2 eV, so levels may lie further from one edge or both than is given, and one just inside the true gap may be missed."], "on_the_method": {"known_error": "Twenty donors' levels were 0.13 eV from measured ones on average, but the eight deeper than 0.1 eV were 0.3 off and the worst 1.2."}}, "run_times": {"this_property": ["Our DFT code, r²SCAN single point (28 atoms, 30 k-points): 19 s on 4 vCPUs (AMD EPYC).", "Our DFT code, r²SCAN single point (28 atoms, 112 k-points): 16 s on 16 vCPUs (AMD EPYC).", "Our DFT code, r²SCAN single point with band energies, 2 runs (28 atoms, 30 k-points): 16 s (bands at 72 k-points) and 17 s (bands at 17 k-points) on 16 vCPUs.", "Our DFT code, HSE06 single point (28 atoms, 16 k-points): 72 s on 16 vCPUs (AMD EPYC).", "Our DFT code, r²SCAN single point with band energies (28 atoms, 72 k-points, bands at 4 k-points): 16 s on 16 vCPUs (AMD EPYC).", "Our DFT code, r²SCAN DFPT Γ-point phonons, permittivity and Born charges with their ground state (28 atoms, 30 k-points, further k-points of its own for the field's response): 73 s on 16 vCPUs (AMD EPYC).", "pydefect, finite-size charge corrections, 19 runs: 2 to 4 s each on 4 vCPUs (AMD EPYC), summing to 63 s.", "Its runs, timed or not, include those on the perfect crystal, and the semilocal search for the defect's structures."]}}